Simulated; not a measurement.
{"series": "Core levels after adsorption of butyl compounds, BuX, on Mo(110), with half a layer of O in threefold hollows (2×1)", "what_changes": "the head group X", "about": "These values are gathered from the members' own records, and the series may have further members that aren't given here. A pair of members is compared in the methods that have both. The methods disagree on it if two put it in opposite orders, each by more than any stated margin, and it's otherwise too close to tell if one is within that margin. Signs are counted likewise. A percentage is null where the mean size is within the margin. Agreement between methods doesn't show that they're right.", "quantities": [{"quantity": "shift of the named atom's line from the free molecule's, in eV", "methods_and_checks": ["Plane-wave PAW DFT in VASP 6.6.1, as the difference of total energies with and without a core hole, corrected on a surface for the hole's periodic images. Each functional takes the same structure, which r²SCAN+rVV10 in our DFT code relaxed, mostly from a learned potential's proposal. Each element's binding energies are tied to one measured line, so the functionals' agreement on their size shows little, and it's their changes between members that test them. The runs have a frozen core, and on our test molecules r²SCAN's 2p shifts of Al, Si, P and S were on average 6 to 7% larger than all-electron PySCF's, by up to 0.6 eV, and some metals' were off by as large a share or more. A small shift whose initial- and final-state parts nearly cancel can be off by a larger one. A member with unlike atoms of an element gives the sort that its note names. Unless the quantity names an element, that atom can be of another element from one member to the next, as the one that binds comes first. Outside metals each face has its own zero, its vacuum level, so a change of binding energy between faces includes that of their potentials, and spectra wouldn't show it as it stands. Members can differ in their site and coverage, and their own records have the known errors."], "members": [{"member": "BuNH2", "note": "1s of N in BuNH2, bonded to 2 H and C, and to Mo of the surface; counted from free BuNH2's N bonded to 2 H and C; its sort is unchecked against measurements", "r²SCAN": 0.22, "RPBE": 0.08, "PBEsol": 0.23}, {"member": "BuOH", "note": "1s of O in BuOH, bonded to H and C, and to 2 Mo of the surface; counted from free BuOH's O bonded to H and C; its sort is unchecked against measurements", "r²SCAN": 0.09, "RPBE": -0.11, "PBEsol": 0.08}, {"member": "BuSH", "note": "2p3/2 of S in BuSH, bonded to H and C, and to Mo of the surface; counted from free BuSH's S bonded to H and C; its sort is unchecked against measurements", "r²SCAN": -0.26, "RPBE": -0.44, "PBEsol": -0.29}], "agreement": {"margin": 0.1, "all methods": {"on_each_member's_sign": {"agree": 1, "disagree": 0, "too_close_to_tell": 2}, "on_each_pair's_order": {"agree": 3, "disagree": 0}}, "RPBE against r²SCAN": {"on_each_member's_sign": {"agree": 1, "disagree": 0, "too_close_to_tell": 2}, "on_each_pair's_order": {"agree": 3, "disagree": 0}, "mean_difference": -0.173, "mean_absolute_difference_as_percent_of_the_mean_size": 91.2, "mean_absolute_difference_in_changes_between_members_as_percent_of_their_mean_size": 12.5}, "PBEsol against r²SCAN": {"on_each_member's_sign": {"agree": 2, "disagree": 0, "too_close_to_tell": 1}, "on_each_pair's_order": {"agree": 3, "disagree": 0}, "mean_difference": -0.01, "mean_absolute_difference_as_percent_of_the_mean_size": 8.8, "mean_absolute_difference_in_changes_between_members_as_percent_of_their_mean_size": 8.3}}}, {"quantity": "C 1s binding energy from the Fermi level, in eV", "methods_and_checks": ["Plane-wave PAW DFT in VASP 6.6.1, as the difference of total energies with and without a core hole, corrected on a surface for the hole's periodic images. Each functional takes the same structure, which r²SCAN+rVV10 in our DFT code relaxed, mostly from a learned potential's proposal. Each element's binding energies are tied to one measured line, so the functionals' agreement on their size shows little, and it's their changes between members that test them. The runs have a frozen core, and on our test molecules r²SCAN's 2p shifts of Al, Si, P and S were on average 6 to 7% larger than all-electron PySCF's, by up to 0.6 eV, and some metals' were off by as large a share or more. A small shift whose initial- and final-state parts nearly cancel can be off by a larger one. A member with unlike atoms of an element gives the sort that its note names. Unless the quantity names an element, that atom can be of another element from one member to the next, as the one that binds comes first. Outside metals each face has its own zero, its vacuum level, so a change of binding energy between faces includes that of their potentials, and spectra wouldn't show it as it stands. Members can differ in their site and coverage, and their own records have the known errors."], "members": [{"member": "BuNH2", "note": "1s of C in BuNH2, bonded to 2 H, N and C; its sort is unchecked against measurements", "r²SCAN": 285.89, "RPBE": 285.9, "PBEsol": 285.84}, {"member": "BuOH", "note": "1s of C in BuOH, bonded to 2 H, O and C; its sort is unchecked against measurements", "r²SCAN": 286.61, "RPBE": 286.53, "PBEsol": 286.48}, {"member": "BuSH", "note": "1s of C in BuSH, bonded to 2 H, C and S; its sort is unchecked against measurements", "r²SCAN": 285.28, "RPBE": 285.26, "PBEsol": 285.25}], "agreement": {"margin": 0.1, "all methods": {"on_each_member's_sign": {"agree": 3, "disagree": 0}, "on_each_pair's_order": {"agree": 3, "disagree": 0}}, "RPBE against r²SCAN": {"on_each_member's_sign": {"agree": 3, "disagree": 0}, "on_each_pair's_order": {"agree": 3, "disagree": 0}, "mean_difference": -0.03, "mean_absolute_difference_as_percent_of_the_mean_size": 0.0, "mean_absolute_difference_in_changes_between_members_as_percent_of_their_mean_size": 6.8}, "PBEsol against r²SCAN": {"on_each_member's_sign": {"agree": 3, "disagree": 0}, "on_each_pair's_order": {"agree": 3, "disagree": 0}, "mean_difference": -0.07, "mean_absolute_difference_as_percent_of_the_mean_size": 0.0, "mean_absolute_difference_in_changes_between_members_as_percent_of_their_mean_size": 7.5}}}, {"quantity": "shift from the substrate's own line, of a surface atom that the species has changed, in eV", "methods_and_checks": ["Plane-wave PAW DFT in VASP 6.6.1, as the difference of total energies with and without a core hole, corrected on a surface for the hole's periodic images. Each functional takes the same structure, which r²SCAN+rVV10 in our DFT code relaxed, mostly from a learned potential's proposal. Each element's binding energies are tied to one measured line, so the functionals' agreement on their size shows little, and it's their changes between members that test them. The runs have a frozen core, and on our test molecules r²SCAN's 2p shifts of Al, Si, P and S were on average 6 to 7% larger than all-electron PySCF's, by up to 0.6 eV, and some metals' were off by as large a share or more. A small shift whose initial- and final-state parts nearly cancel can be off by a larger one. A member with unlike atoms of an element gives the sort that its note names. Unless the quantity names an element, that atom can be of another element from one member to the next, as the one that binds comes first. Outside metals each face has its own zero, its vacuum level, so a change of binding energy between faces includes that of their potentials, and spectra wouldn't show it as it stands. Members can differ in their site and coverage, and their own records have the known errors."], "members": [{"member": "BuNH2", "note": "3d5/2 of surface Mo bonded to O and 10 Mo, and to N of the species; its sort is unchecked against measurements", "r²SCAN": 0.24, "RPBE": 0.19, "PBEsol": 0.19}, {"member": "BuOH", "note": "3d5/2 of surface Mo bonded to O and 10 Mo, and to O of the species; its sort is unchecked against measurements", "r²SCAN": 0.3, "RPBE": 0.25, "PBEsol": 0.25}, {"member": "BuSH", "note": "3d5/2 of surface Mo bonded to O and 10 Mo, and to S of the species; its sort is unchecked against measurements", "r²SCAN": 0.19, "RPBE": 0.14, "PBEsol": 0.15}], "agreement": {"margin": 0.1, "all methods": {"on_each_member's_sign": {"agree": 3, "disagree": 0}, "on_each_pair's_order": {"agree": 0, "disagree": 0, "too_close_to_tell": 3}}, "RPBE against r²SCAN": {"on_each_member's_sign": {"agree": 3, "disagree": 0}, "on_each_pair's_order": {"agree": 1, "disagree": 0, "too_close_to_tell": 2}, "mean_difference": -0.05, "mean_absolute_difference_as_percent_of_the_mean_size": 20.5, "mean_absolute_difference_in_changes_between_members_as_percent_of_their_mean_size": null}, "PBEsol against r²SCAN": {"on_each_member's_sign": {"agree": 3, "disagree": 0}, "on_each_pair's_order": {"agree": 0, "disagree": 0, "too_close_to_tell": 3}, "mean_difference": -0.0467, "mean_absolute_difference_as_percent_of_the_mean_size": 19.2, "mean_absolute_difference_in_changes_between_members_as_percent_of_their_mean_size": null}}}]}